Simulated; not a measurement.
{"formula": "RbVWO6", "space_group": "P312", "property": "spin–orbit splittings at the band edges", "method": {"name": "r²SCAN with spin–orbit coupling", "program": "dft", "known_error": "In our tests on 11 semiconductors with no atom heavier than tellurium, r²SCAN's split-off energies were typically 5% under the measured ones (in Carrier and Wei, arXiv:cond-mat/0403409), while its gaps are usually too narrow, and its spin splittings have had only one test against measurement (Sakano et al., arXiv:1205.3005)."}, "notes": ["The bands, and so the gap, were made self-consistent with spin–orbit coupling, with no atom moved.", "Coordinates of k are in the reciprocal axes of the conventional cell.", "The remaining notes are on the crystal's structure and ground state.", "In our tests on thirteen oxides of pentavalent V, the gap in r²SCAN was from 13% narrower than the measured one to 30% wider, and more often wider."], "values": {"r²SCAN_gap_without_the_coupling_eV": 2.09, "r²SCAN_gap_with_the_coupling_eV": 2.04, "valence_top_at": "Γ", "conduction_bottom_at": "near k = (0.33, 0.33, 0.17)", "valence_spin_splitting_meV": 0, "valence_spin_splitting_coefficient_α_eV_Å": 0.1, "conduction_spin_splitting_meV": 78}, "structure": {"cell": {"a": 5.109, "c": 6.218}, "sites": [["Rb", "1a", 0, 0, 0], ["V", "1d", "1/3", "2/3", 0.5], ["W", "1f", "2/3", "1/3", 0.5], ["O", "6l", 0.0059, 0.416, 0.6769]], "relaxed_in": "r²SCAN", "starting_structure": "a calculated one from the Alexandria database"}, "ground_state": {"method": "r²SCAN", "program": "dft", "energy_above_hull_meV_per_atom": 100, "magnetic_order": "none"}, "notes_on_the_results": {"notes": ["Without the coupling, neither edge is a threefold level that lies clear of the other bands, so no split-off energy is given.", "Spins at the valence edge: the band's two branches lie within 1 meV of each other. Near Γ they part by 2αk, with a linear coefficient α of 0.10 eV Å across [0 0 1] and next to nothing along it. The spins point towards the point or away from it, in a radial pattern. Their component along any one axis makes up at most 50% of their squared length, with each direction of k weighted by its splitting squared. Rashba's pattern makes up 0% of the spins' squared length, with the same weights.", "Spins at the conduction edge: the band's two branches lie 78 meV apart, with their spins along [0 0 1]. The edge is a valley away from the k-points at which time reversal makes them meet, so it has no linear coefficient."]}, "run_times": {"this_property": ["r²SCAN+SOC single point with band energies (9 atoms, 81 k-points, with a search for the band edges over many further k-points): 16 s on 16 vCPUs (Intel Xeon)."]}}